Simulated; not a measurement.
{"defect": "a vacancy of O", "passivant": "F", "place": "6.7 Å into the amorphous InGaZn₄O₇ from interface 1, amorphous InGaZn₄O₇ under amorphous HfO₂", "stack": "amorphous HfO₂ on amorphous InGaZn₄O₇", "series": ["the passivants of one O vacancy (at O86, a vacancy of O) in a stack of amorphous HfO₂ on amorphous InGaZn₄O₇, by the passivant", "F at the O vacancy of amorphous InGaZn₄O₇ in a stack of amorphous HfO₂ on amorphous InGaZn₄O₇, by its depth at interface 1, amorphous InGaZn₄O₇ under amorphous HfO₂"], "model": "The clean cell has 263 atoms and is 11.0 × 11.0 Å in the plane. It repeats 14 Å of amorphous InGaZn₄O₇ and 12 Å of amorphous HfO₂, with no vacuum. The periodic stack has 14 Å of amorphous InGaZn₄O₇ and 12 Å of amorphous HfO₂, with two abrupt interfaces and no hydrogen. Both glasses were melted and quenched together, with walls to keep their cations from mixing, on the learned potential NEP89, and then annealed on the learned potential PET-MAD, while a restraint kept the layers from polarising along the normal. This one was chosen from 10 that r²SCAN relaxed, by their energies, gaps, built-in fields and odd coordinations. r²SCAN aged it by keeping whichever of 560 local disturbances lowered it, and relaxed its atoms and its period at a fixed area. It is one model of many possible local structures.", "method": "Plane-wave PAW DFT in our DFT code, with waves that fade out about a cutoff of 510 eV and end at 561, the one k-point (¼, ¼, ¼) and 0.01 eV of Gaussian smearing. The meta-GGA r²SCAN and the screened hybrid HSE06 each relaxed all the atoms, at a fixed lattice. The learned potential PET-MAD, which knows no charge, relaxed 58 starts of the bare defect and 44 with the passivant, and proposed their forms. Rough neutral single points, and then the relaxed states' orbitals, suggested which charges could be stable with the Fermi level between about 0.0 and 2.7 eV on HSE06's scale below. No charge past ±4 was tried, nor past ±2 in a cell that differs from the clean one only by an O atom or an added H. r²SCAN relaxed the likeliest forms, and any that were built by rule, with the charge +2, +1 or 0 when bare and +3, +2, +1 or 0 with the passivant. In each charge that the bare defect or the passivated one held, it also relaxed any new form among the lowest two that another learned potential found from those forms and 32 or more distortions. For the bare and the passivated defect that search had two rounds, whose starts and forms are counted together, repeats included. The second had more and other distortions, and handed up to twice as many forms to r²SCAN. HSE06 relaxed the lowest of them, and further starts. Each charge's lowest state was then solved again with a free spin and a search for lower electronic states. A charge counts only if it stays at the defect, and its periodic images are removed by this study's own solution of Komsa and Pasquarello's model for layered dielectrics. The single points are only of the charges that HSE06 holds. So small a cell can't show a shallow level. A layer's band edges are calculated apart, in the same functional on a k-mesh, and lined up by the potential at its inner atoms. They are the bulk material's, and lack a thin layer's confinement, though a monolayer's are those of the lone sheet. A crystal's have r²SCAN's shift from spin–orbit coupling, which nothing else has, and a glass's lie in the tails of its bands. No energy has vibrations or temperature.", "known_errors": "Against 10 measured activation energies of H₂'s reaction with dangling bonds and of the H's loss, with zero-point terms, HSE06 was 0.35 eV off on average (16% of their size). That missed our marks, but beat predicting no change between like cases. The others' mean misses were: HISS 0.36 eV (17%), r²SCAN 0.39 eV (18%). At the Si and Ge of a channel, its barriers counted from H₂ in the gas were on average 0.33 eV too low (21%), and its energies to free an H atom 0.48 eV too high (18%). Some of the measured barriers count from H₂ dissolved in the oxide, which could move that first error by 0.1 eV (6%) either way. Those are all in Si, SiGe, SiC or SiO₂, and no other material's, passivant's or step's energy was checked. r²SCAN's anharmonic X–H stretches were on average 2.6% from 12 measured ones, some of them on free surfaces. That failed our check, as it did no better between like cases than predicting no change. Against 10 measured levels of dangling bonds at Si and SiC under SiO₂, HSE06 was 0.58 eV off on average (28% of the gap). That failed our check, as it did no better between like cases than predicting no change. On Si its +1/0 levels were on average 0.31 eV too low (28%), and its 0/−1 levels 0.13 eV too high (12%). On SiC those of a C adatom over a second-layer C, which may not be the measured centre, were 2.01 eV too high (62%). Against 46 measured levels of main-group defects in bulk crystals, placed in the middle of such stacks' channels, HSE06 gave a value for 43, and was 0.13 eV off on average (7% of the gap). That missed our marks, but beat predicting no change between like cases. Against 24 measured levels of transition metals placed likewise, HSE06 was 0.18 eV off on average (13% of the gap). That passed our check. Against 9 measured levels in insulators, which are less surely assigned, HSE06 gave a value for 7, and was 0.54 eV off on average (8% of the insulator's calculated gap), mostly too low. That missed our marks, but beat predicting no change between like cases. Against 36 measured valence offsets at insulators, HSE06 was 0.73 eV off on average (36% of their size), mostly too low. That missed our marks, but beat predicting no change between like cases. HSE06's isotropic hyperfine couplings were a median of 22% from 9 measured ones. That missed our marks, but beat predicting no change between like cases. A 4×4 k-mesh moved r²SCAN's formation energies of seven defects by up to 0.03 eV (about 1%) in a stack on Si that is 12 Å wide, and a Si vacancy's by 0.18 eV (about 5%) in one of 11 Å. The search for forms had one round unless the method says two, and it can miss a lower one, above all in a glass. After one round, a harder search put some charge over 0.1 eV lower in r²SCAN in 18 of 70 random defects, by 0.55 eV on average (19% of those formation energies) and up to 1.3. After two, a third round did so in 8 of 50 others, by 0.47 eV on average (23% of those formation energies) and up to 1.0. A state with fewer than two unpaired electrons had our DFT code's light search for lower electronic states, and its standard one lowered none of 180 such states. In 139 defects, VASP's r²SCAN levels on the same structures differed by 0.02 eV on average (0.8% of the first layer's HSE06 gap). In 73 cases drawn at random, a wider search from another seed found a passivated form over 0.1 eV lower in r²SCAN for 21, by up to 3.44 eV (74% of its binding energy). In 69 cases, VASP's r²SCAN binding energy on the same structures differed by 0.03 eV on average (0.5%).", "notes": ["The lone interstitial: In HSE06's charge −1 it brings the new bonds In16–F264 and Zn63–F264.", "In HSE06 the valence band of amorphous HfO₂ reaches into the gap of amorphous InGaZn₄O₇, to 0.31 eV, so a level or a Fermi level under that lies in that band.", "Bare: In charge +1 the atoms ended in different forms in HSE06 and r²SCAN, so part of their difference is one of structure.", "Bare: No vacancy was annealed. An ionic glass can close up around an ionised one, so charge +2 may reach lower forms, which would raise its levels. In two bulk cells of amorphous IGZO, anneals gained 0.5 to 0.9 eV, though much of that may have been the glass's own ageing.", "Bare: A level within about 1 eV of an edge of amorphous InGaZn₄O₇ may be that of a carrier which the glass traps by itself, beside the defect.", "Bare: At a level outside the gap of amorphous InGaZn₄O₇, one of the two charges would in time give its carrier to those bands. It stays at the defect here, since this thin cell's gap is wider or its own atoms hold it.", "With the passivant: Other charges were tried only in r²SCAN, which gave none that HSE06 took up. This cell can't show a shallow level.", "Bare: In HSE06's charge +2 the atoms that have moved or rebonded reach nearly or right across the cell, so that form may need its own periodic images. "], "conventions": "Edges, levels and orbitals count from each functional's own valence edge of amorphous InGaZn₄O₇, where that layer comes nearest to the bare defect, though a lone interstitial inside that layer counts from the edge at its own place. A built-in field makes that edge vary with depth, which moves any energy that changes the charge. A binding energy is what it takes to remove the passivant, and a reaction energy is negative where passivation gives energy off. An energy at an edge or at mid-gap has the Fermi level there in amorphous InGaZn₄O₇, and each defect in its lowest held charge. Atoms keep their numbers in the clean stack, added ones follow those, and z runs across the layers. Each near atom is at its periodic image nearest the defect, so a bond may cross the cell's edge. An IAO charge is an atom's charge in our DFT code's intrinsic atomic orbitals.", "band_edges_eV": {"HSE06": {"amorphous InGaZn₄O₇": {"valence": 0.0, "conduction": 2.47}, "amorphous HfO₂": {"valence": 0.31, "conduction": 5.87}}, "HISS": {"amorphous InGaZn₄O₇": {"valence": 0.0, "conduction": 3.4}, "amorphous HfO₂": {"valence": 0.34, "conduction": 6.7}}, "TASK": {"amorphous InGaZn₄O₇": {"valence": 0.0, "conduction": 2.25}, "amorphous HfO₂": {"valence": 0.12, "conduction": 5.43}}, "r²SCAN": {"amorphous InGaZn₄O₇": {"valence": 0.0, "conduction": 1.32}, "amorphous HfO₂": {"valence": 0.16, "conduction": 4.61}}}, "binding_energy_eV": {"against a free F atom": {"with both in charge +1": {"HSE06": 5.94, "HISS": 6.22, "r²SCAN": 6.25}, "at the valence edge": {"HSE06": 1.81, "HISS": 1.48, "r²SCAN": 3.06}, "at mid-gap": {"HSE06": 3.05, "HISS": 3.18, "r²SCAN": 3.72}, "at the conduction edge": {"HSE06": 4.28, "HISS": 4.88, "r²SCAN": 4.38}}, "against interstitial F, as found at one place 6.1 Å into the amorphous InGaZn₄O₇": {"at the valence edge, where HSE06 gives that the charge −1": {"r²SCAN": 0.88}, "at mid-gap, where HSE06 gives that the charge −1": {"r²SCAN": 0.88}, "at the conduction edge, where HSE06 gives that the charge −1": {"r²SCAN": 0.88}}}, "reaction_energy_at_mid-gap_eV": {"exchanging atoms with F₂ molecules": {"HSE06": -2.27, "HISS": -2.53, "r²SCAN": -2.87}, "from HF, giving off 1/2 H₂": {"r²SCAN": -0.05}}, "effect on the gap of amorphous InGaZn₄O₇": {"bare, it has the charge +2 across the gap, as a fixed charge or an ionised donor; with the passivant, it has the charge +1 across the gap, as a fixed charge or an ionised donor": ["HSE06", "HISS", "r²SCAN"]}, "lowest_held_charges_as_the_Fermi_level_rises_through_that_gap": {"bare": {"HSE06": ["+2"], "HISS": ["+2"], "TASK": ["+2", "0"], "r²SCAN": ["+2"]}, "passivated": {"HSE06": ["+1"], "HISS": ["+1"], "r²SCAN": ["+1"]}}, "charge_transition_levels_eV": {"bare": {"+2/+1, which are never the lowest together in HSE06": {"HSE06": 4.13, "HISS": 4.73, "TASK": 3.7, "r²SCAN": 3.19}, "+2/0": {"HSE06": 2.95, "HISS": 3.54, "TASK": 2.24, "r²SCAN": 2.0}, "+1/0, which are never the lowest together in HSE06": {"HSE06": 1.77, "HISS": 2.35, "TASK": 0.77, "r²SCAN": 0.81}}, "passivated": "No deep level was found."}, "agreement_of_the_functionals": {"spread_of_the_binding_energy_at_mid-gap": "0.67 eV, or 22% of HSE06's binding energy", "all_give_the_reaction_with_the_elements_one_sign": true, "all_give_one_effect_on_the_gap": true}, "bare_at_mid-gap_in_HSE06": [{"charge": "+2", "net_spin_moment_mu_B": 0, "atoms": [{"atom": "Ga8", "bonds_angstrom": {"O106": 1.808, "O89": 1.821, "O107": 1.868, "O221": 1.908}, "bond_angles_degrees": [100.1, 102.1, 109.4, 112.5, 115.4, 116.8], "iao_charge": 0.97, "iao_charge_in_the_clean_stack": 0.99}, {"atom": "Ga11", "bonds_angstrom": {"O76": 1.842, "O98": 1.874, "O143": 1.883, "O100": 2.075, "O89": 2.092}, "iao_charge": 1.0, "iao_charge_in_the_clean_stack": 0.97}, {"atom": "Zn49", "bonds_angstrom": {"O74": 1.906, "O123": 1.963, "O100": 2.018, "O102": 2.024}, "bond_angles_degrees": [93.4, 98.3, 100.9, 116.8, 119.4, 122.9], "iao_charge": 1.51, "iao_charge_in_the_clean_stack": 1.51}, {"atom": "Zn41", "bonds_angstrom": {"O223": 1.944, "O244": 1.958, "O257": 2.01, "O222": 2.107}, "bond_angles_degrees": [86.1, 90.1, 101.5, 112.9, 113.0, 150.9], "iao_charge": 1.5, "iao_charge_in_the_clean_stack": 1.51}, {"atom": "O73", "bonds_angstrom": {"Ga5": 1.864, "Zn55": 1.955, "Zn66": 2.192, "In13": 2.303}, "bond_angles_degrees": [89.9, 94.2, 100.4, 106.7, 122.7, 128.9], "iao_charge": -1.05, "iao_charge_in_the_clean_stack": -1.03}, {"atom": "Zn47", "bonds_angstrom": {"O124": 1.975, "O67": 2.039, "O102": 2.049, "O79": 2.087}, "bond_angles_degrees": [93.3, 94.0, 95.6, 108.0, 118.5, 148.1], "iao_charge": 1.5, "iao_charge_in_the_clean_stack": 1.5}, {"atom": "O100", "bonds_angstrom": {"Ga4": 1.92, "Zn49": 2.018, "Ga11": 2.075, "In21": 2.276}, "bond_angles_degrees": [86.8, 90.1, 92.7, 110.7, 122.5, 143.2], "iao_charge": -0.92, "iao_charge_in_the_clean_stack": -0.97}, {"atom": "Zn55", "bonds_angstrom": {"O105": 1.844, "O73": 1.955, "O130": 1.955}, "bond_angles_degrees": [113.6, 115.5, 120.0], "iao_charge": 1.48, "iao_charge_in_the_clean_stack": 1.5}], "distances_across_the_defect_angstrom": {"Ga8–Ga11": 3.29, "Ga11–Zn49": 3.37, "Ga8–Zn49": 4.17}, "new_bonds_angstrom": {"Ga3–O67": 2.05, "Ga8–O107": 1.87, "Ga11–O89": 2.09, "Ga11–O100": 2.08, "Zn47–O79": 2.09, "Zn49–O100": 2.02, "Zn59–O122": 2.2, "Zn66–O73": 2.19}, "broken_bonds_angstrom": {"Zn41–O73": 2.82, "Zn47–O100": 3.17, "Zn55–O107": 3.42, "Zn66–O89": 3.48}, "largest_move_of_a_host_atom_angstrom": {"within 5 Å": 1.37, "beyond": 0.77}, "included_correction_for_periodic_images_eV": 0.09}], "passivated_in_HSE06": [{"charge": "+1", "net_spin_moment_mu_B": 0, "atoms": [{"atom": "F264", "bonds_angstrom": {"Ga11": 1.877}, "iao_charge": -0.55}, {"atom": "Zn55", "bonds_angstrom": {"O105": 1.851, "O73": 1.903, "O130": 1.942}, "bond_angles_degrees": [114.6, 116.8, 128.6], "iao_charge": 1.48, "iao_charge_in_the_clean_stack": 1.5}, {"atom": "O107", "bonds_angstrom": {"Ga8": 1.933, "Zn23": 2.081, "Zn66": 2.118, "In12": 2.128}, "bond_angles_degrees": [85.5, 94.8, 95.5, 124.4, 124.8, 128.0], "iao_charge": -1.04, "iao_charge_in_the_clean_stack": -1.23}], "new_bonds_angstrom": {"Ga3–O67": 2.1, "Ga8–O107": 1.93, "Ga11–F264": 1.88, "Zn49–O100": 2.26, "Zn59–O122": 2.28}, "broken_bonds_angstrom": {"Zn55–O107": 3.21}, "largest_move_of_a_host_atom_angstrom": {"within 5 Å": 0.76, "beyond": 0.69}, "included_correction_for_periodic_images_eV": 0.02, "near_atoms_angstrom": {"F264": [0.0, 0.0, 0.0], "Ga11": [0.15, 0.47, 1.81], "Zn49": [-0.84, -2.1, -0.25], "Ga8": [1.4, 1.18, -1.36], "O89": [0.3, 2.47, -0.68], "O100": [1.07, -2.25, 0.94], "O74": [-2.07, -1.1, -1.39], "O221": [1.12, -0.32, -2.52], "Ga4": [2.52, -1.05, 0.74], "O143": [1.93, 0.28, 2.08], "O106": [2.78, 0.58, -0.33], "O98": [-1.03, -0.61, 2.63], "O76": [-0.45, 2.11, 2.17], "Zn65": [-0.96, -0.65, -2.87], "Zn63": [-1.53, 2.45, -1.57], "Ga10": [-3.41, -0.08, -0.69], "Zn39": [0.52, 3.38, 1.06], "O107": [1.85, 2.43, -2.76], "Zn23": [0.86, 1.12, -4.04], "Zn66": [0.94, 4.09, -1.81], "In12": [3.64, 2.53, -3.91], "O73": [-0.02, -5.04, -4.09], "Zn55": [1.4, 4.91, -4.77], "O130": [3.21, 4.73, -4.08], "O105": [1.03, 3.85, -6.24]}}], "charges_tried_and_not_held_with_the_passivant": {"r²SCAN": {"+3": "a hole lay in the stack's own filled states, wholly or in part", "+2": "a hole lay in the stack's own filled states, wholly or in part", "0": "an electron lay in the stack's own empty states, wholly or in part"}}, "run_times": ["r²SCAN relaxation in our DFT code, 45 runs (262 to 264 atoms): 108 to 1,737 s each on 16 vCPUs (AMD EPYC, Intel Xeon).", "search of the defect's forms with the learned potential PET-MAD, 6 runs (262 to 264 atoms): 176 to 546 s each on 16 vCPUs (AMD EPYC, Intel Xeon).", "r²SCAN single point with a search for lower states in our DFT code, 6 runs (262 to 264 atoms): 173 to 439 s each on 32 vCPUs (AMD EPYC, Intel Xeon).", "r²SCAN rough single points on the proposed forms in our DFT code, 15 runs (262 to 264 atoms): 134 to 532 s each on 16 vCPUs (AMD EPYC, Intel Xeon).", "relaxations with a learned potential, and not DFT, 10 runs (262 to 264 atoms): 6 to 20 s each on one shared H100.", "HSE06 relaxation in our DFT code, 2 runs (263 atoms): 25 to 42 s each on one H200.", "HSE06 single point with a search for lower states in our DFT code (263 atoms): 1,211 s on 32 vCPUs (AMD EPYC).", "HSE06 relaxation in our DFT code, 3 runs (262 atoms): 23 to 63 s each on one H100.", "HSE06 single point with a search for lower states in our DFT code, 5 runs (262 to 264 atoms): 60 to 68 s each on one H200.", "HISS single point with a search for lower states in our DFT code, 4 runs (262 to 263 atoms): 73 to 108 s each on one H200.", "HISS single point with a search for lower states in our DFT code (263 atoms): 1,617 s on 32 vCPUs (AMD EPYC).", "TASK single point with a search for lower states in our DFT code, 4 runs (262 to 263 atoms): 174 to 897 s each on 32 vCPUs (AMD EPYC, Intel Xeon).", "HSE06 relaxation in our DFT code, 2 runs (264 atoms): 400 to 402 s each on 32 vCPUs (AMD EPYC)."]}